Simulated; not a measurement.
{"formula": "BaAl2Te4", "space_group": "P4/nbm", "property": "point defect", "of": {"defect": "I on Te's site"}, "method": {"name": "HSE06 supercell at one k-point, with the atoms held where r²SCAN+rVV10 left them after a search in PBEsol, and corrected for its size", "program": "VASP 6.6.1, with our DFT code for the band gap and the permittivities, and pydefect 0.10.1 for the correction", "known_error": "Twenty donors' levels were 0.13 eV from measured ones on average, but the eight deeper than 0.1 eV were 0.3 off and the worst 1.2."}, "notes": ["Charges from +1 to −1 were calculated, in a supercell of 56 atoms whose images lie 13.4 Å apart. There, at one mean-value k-point, away from Γ, VASP relaxed eleven defect structures with PBEsol, and then, with r²SCAN+rVV10, the best at each charge that the defect held. A relaxation stops, often at its first step in the second functional, once it is predicted to gain under 4 meV more in the first or 8 meV in the second, and that gain is counted. One that runs out of steps may have up to 50 meV left. The size correction (after Kumagai and Oba) uses a static permittivity of 8.7 to 10.6 by axis.", "Only the nearest neighbours are listed, so longer bonds may be left out.", "A shallow level's depth isn't the hybrid's own, since the model takes its mass and permittivity from the study in r²SCAN.", "The remaining notes are on the crystal's structure and ground state.", "The gap in r²SCAN+rVV10 is typically 20 to 30% too narrow, by our tests.", "With spin–orbit coupling a gap in r²SCAN+rVV10 is usually too narrow, so it needn't be nearer the real one than the gap without."], "caution": "Some of these results are doubtful; see the notes after them.", "values": {"host_band_gap_eV": 2.25, "stable_charges": [1, 0], "further_charges_may_be_stable": true, "transition_levels": [{"charges": "+1/0", "above_valence_band_eV": 2.2, "below_conduction_band_eV": 0.05, "kind": "shallow donor"}]}, "structure": {"origin_choice": 2, "cell": {"a": 8.551, "c": 6.709}, "sites": [["Ba", "2a", 0.25, 0.25, 0], ["Al", "2c", 0.75, 0.25, 0], ["Al", "2d", 0.75, 0.25, 0.5], ["Te", "8m", 0.0821, 0.9179, 0.2513]], "relaxed_in": "r²SCAN+rVV10", "starting_structure": "a measured one from the Crystallography Open Database"}, "ground_state": {"method": "r²SCAN+rVV10", "program": "our DFT code", "energy_above_hull_meV_per_atom": 0, "magnetic_order": "none"}, "notes_on_the_results": {"notes": ["VASP then ran HSE06 on four of the defect's structures and on the perfect cell, with the atoms held. Those are the states that were stable in r²SCAN or might become so, and the hybrid hasn't tested any other charge. The valence-band top is the perfect cell's highest level, moved by r²SCAN's step from its k-point to the true top, and the gap of 2.3 eV is HSE06's by our DFT code. These values leave out spin–orbit coupling, which narrows the ground state's gap by 0.24 eV.", "As the Fermi level rises through the gap, the defect's charge goes from +1 to 0. (+1/0) is shallow: no deeper state of its electron was found, and a hydrogen-like model with a calculated band mass of 0.32 free-electron masses binds it by roughly 0.051 eV. No negative state was found to be stable in the gap (but no starting structure put a second electron into the first one's distortion).", "Counting from the valence-band top, the study from r²SCAN+rVV10's energies, in the same gap, has (+1/0) at 2.12 eV. That study's energy at a charge of 0 isn't plain r²SCAN's, whose self-interaction tends to spread a carrier. The trapped electron's energy is taken from its orbital, as calculated in the same structure without that carrier. Not all of that study's levels are settled.", "At a charge of +1, it has 2 Al at 2.77 Å and 2 Ba at 3.77 Å, where Te had 2 Al at 2.63 Å and 2 Ba at 3.60 Å.", "At a charge of −1 the extra electrons spread widely from each of the search's usual starting structures that settled in PBEsol, whose conduction band lies too low. So four distorted starting structures were relaxed again at a k-point where that band lies 0.30 eV higher. The lowest structure that kept those electrons localised was relaxed in r²SCAN+rVV10 at the usual k-point, and kept them there too.", "These further numbers aren't settled. Another state at a charge of 0 isn't counted, since a carrier has a wide orbital, which in so small a cell gains too much by exchange with itself. If it is counted, then by HSE06's own states, at +1, 0 and −1, (+1/0) lies 0.05 eV inside the conduction band. The energy of so spread an electron depends on the cell. At its one k-point, the perfect crystal's lowest empty level lies 0.43 eV above the conduction-band bottom, and the electron gains up to 0.07 eV by exchange with itself."]}, "run_times": {"this_property": ["Our DFT code, r²SCAN single point, 2 runs (14 atoms): 11 s (24 k-points) and 13 s (72 k-points) on 4 vCPUs (AMD EPYC).", "Our DFT code, r²SCAN single point with band energies (14 atoms, 24 k-points, bands at 34 k-points): 9 s on 16 vCPUs (AMD EPYC).", "Our DFT code, r²SCAN single point with band energies, 2 runs (14 atoms): 11 s (54 k-points, bands at 4 k-points) and 12 s (24 k-points, bands at 11 k-points) on 4 vCPUs (AMD EPYC).", "Our DFT code, HSE06 single point with band energies (14 atoms, 36 k-points, bands at 1 k-point): 1.8 min on 16 vCPUs (Intel Xeon).", "Our DFT code, r²SCAN DFPT Γ-point phonons, permittivity and Born charges with their ground state (14 atoms, 36 k-points, further k-points of its own for the field's response): 14 min on 4 vCPUs (AMD EPYC 7R32).", "pydefect, finite-size charge corrections, 16 runs: 2 to 3 s each on 4 vCPUs (Intel Xeon), summing to 34 s.", "Its runs, timed or not, include those on the perfect crystal, and the semilocal search for the defect's structures."]}}